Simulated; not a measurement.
{"formula": "CaPdAgGe2", "space_group": "I-4m2", "property": "relaxed structure and formation energy", "method": {"name": "r²SCAN", "program": "dft", "known_error": "On alloys and other crystals with few anions or none in our tests, it missed measured formation enthalpies by 0.05 eV per atom and volumes by 1.5% on average. Its competing phases and elements may have used any of our builds. Put on one zero, their energies agreed within 0.13 meV per atom in nine of ten, but about one magnetic run in fifty ended in another state."}, "notes": ["A learned potential took the relaxation's first steps, and DFT finished it. No distortion of lower symmetry was looked for, except any that an order of spins or orbitals brings, so the crystal may be unstable against one.", "The hull is built from a list of measured and predicted phases of these elements, in the same method. Most of those were relaxed by a learned potential and then loosely by DFT, which in a few left the potential's cell as it was.", "In our tests the cohesive energies of 22 transition metals missed by 0.4 eV per atom on average, and a compound carries its elements' errors in proportion.", "The states at the Fermi level are averaged over about 0.1 eV.", "The formation energy is relative to fcc Ca, fcc Pd (ferromagnetic in r²SCAN, unlike the real metal; the moments lower that metal by about 10 meV per Pd atom), fcc Ag and diamond Ge.", "Our list of phases has no other structure of this formula, so none was compared."], "structure": {"cell": {"a": 4.33, "c": 10.39}, "sites": [["Ca", "2a", 0, 0, 0], ["Pd", "2c", 0, 0.5, 0.25], ["Ag", "2d", 0, 0.5, 0.75], ["Ge", "4e", 0, 0, 0.3826]], "relaxed_in": "r²SCAN", "before_relaxation": {"source": "a calculated one from the Alexandria database", "space_group": "I-4m2", "cell": {"a": 4.396, "c": 10.37}, "sites": [["Ca", "2a", 0, 0, 0], ["Pd", "2c", 0, 0.5, 0.25], ["Ag", "2d", 0, 0.5, 0.75], ["Ge", "4e", 0, 0, 0.381]]}}, "values": {"formation_energy_eV_per_atom": -0.497, "energy_above_hull_meV_per_atom": 44, "cohesive_energy_eV_per_atom": 3.86, "band_gap_eV": 0.0, "states_at_fermi_level_per_eV_per_atom": 0.42, "unenhanced_sommerfeld_coefficient_mJ_per_K2_per_mol_of_atoms": 1.0, "density_g_per_cm3": 6.81, "volume_Å3_per_atom": 19.48, "magnetic_order": "none", "dimensions_of_bonding": 3, "is_polar": false, "nearest_neighbours_Å": {"Ge–Ge": 2.44, "Ag–Ge": 2.57, "Pd–Ge": 2.57, "Ca–Ge": 3.3}, "neighbours": {"Ca": "8 Ge at 3.30 Å, 4 Pd at 3.38 Å and 4 Ag at 3.38 Å", "Pd": "4 Ge at 2.57 Å, 4 Ag at 3.06 Å and 4 Ca at 3.38 Å", "Ag": "4 Ge at 2.57 Å, 4 Pd at 3.06 Å and 4 Ca at 3.38 Å", "Ge": "1 Ge at 2.44 Å, 2 Pd at 2.57 Å, 2 Ag at 2.57 Å and 4 Ca at 3.30 Å"}, "lowest_mixture_of_other_formulas": [{"formula": "Ca2PdGe3", "space_group": "P6/mmm", "share_of_atoms": 0.4, "formation_energy_eV_per_atom": -0.746}, {"formula": "CaPd2Ge2", "space_group": "I4/mmm", "share_of_atoms": 0.333, "formation_energy_eV_per_atom": -0.729, "structure_is_from": "the Materials Project"}, {"formula": "Ag", "share_of_atoms": 0.2}, {"formula": "Ge", "share_of_atoms": 0.067}], "energy_above_that_mixture_meV_per_atom": 44}, "notes_on_the_results": {"notes": ["No lower state came from starting with parallel or opposed spins."]}, "run_times": {"relaxation_and_ground_state": ["The learned potential PET-MAD, first guess at the structure, which DFT may not use (5 atoms): 14 s on 4 vCPUs (AMD EPYC).", "r²SCAN single point, 11 runs: from 6 s (5 atoms, 8×8×8 k-mesh, light settings) to 37 s (10 atoms, 216 k-points, spin-polarised, light settings) on 4 vCPUs (AMD EPYC), summing to 2.5 min.", "r²SCAN single point (10 atoms, 256 k-points, spin-polarised, light settings): 19 s on 16 vCPUs (AMD EPYC).", "r²SCAN relaxation, 2 runs (5 atoms, 5 steps): 16 s (400 k-points) and 27 s (864 k-points) on 4 vCPUs (AMD EPYC).", "r²SCAN single point with band energies (5 atoms, 512 k-points, bands at 199 k-points): 26 s on 4 vCPUs (AMD EPYC).", "Together these used 20 vCPU-minutes."]}}